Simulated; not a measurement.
{"formula": "Tl2OsBr6", "space_group": "I4/mmm", "property": "band gap", "method": {"name": "HSE06, without phonons or spin–orbit coupling", "program": "dft", "known_error": "In our one test on a magnet of a 4d or 5d metal HSE06's gap was about 2 eV wider than the measured one, and in 44 magnetic insulators of 3d metals it missed by 0.7 eV on average."}, "notes": ["Whether the gap is direct is judged in the zone of the magnetic cell, which is twice as large as the crystal's primitive cell and folds its bands.", "Spin–orbit coupling, which is left out, may narrow this gap.", "In our tests on 202 insulators with thallium, it took 0.15 eV off the gap in the median, and up to 1.0.", "HSE06 with spin–orbit coupling isn't set up here for magnets.", "The remaining notes are on the crystal's structure and ground state.", "The magnetic orders were compared without spin–orbit coupling, which is strong on Os, and can change which is lowest.", "r²SCAN+rVV10 can choose the wrong magnetic order, or give one to a crystal that really has none."], "caution": "The crystal's structure or ground state is in some doubt; see the notes after the results.", "structure": {"cell": {"a": 7.388, "c": 9.66}, "sites": [["Tl", "4d", 0, 0.5, 0.25], ["Os", "2a", 0, 0, 0], ["Br", "4e", 0, 0, 0.2535], ["Br", "8h", 0.239, 0.239, 0]], "relaxed_in": "r²SCAN+rVV10", "starting_structure": "a calculated one, made by putting other elements into a structure from the Materials Project or the Crystallography Open Database and relaxing it with the learned potential PET-OMat"}, "values": {"band_gap_eV": 1.31, "gap_type": "indirect", "least_direct_gap_eV": 1.48, "band_gap_with_spin_orbit_eV": null}, "ground_state": {"method": "r²SCAN+rVV10", "program": "dft", "energy_above_hull_meV_per_atom": 0, "band_gap_eV": 0.24, "band_gap_with_spin_orbit_eV": 0.0, "magnetic_order": "antiferromagnetic", "kind_of_order_is_decided_in_this_method": false}, "notes_on_the_results": {"notes": ["The remaining notes are on the crystal's structure and ground state.", "The crystal's relaxation began in space group Fm-3m with 9 atoms in the primitive cell, and didn't keep that symmetry.", "The magnetic order is undecided, since the states that were compared may fill their orbitals differently.", "Against the structure on which the magnetic orders were first compared, the lowest one's relaxation strains the crystal by up to 4.9% and shifts atoms by up to 0.10 Å."]}, "run_times": {"this_property": ["HSE06 single point with band energies (18 atoms, 3×3×3 k-mesh, bands at 7 k-points, spin-polarised): 87 s on 16 vCPUs (Intel Xeon)."]}}